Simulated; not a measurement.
{"formula": "BaCrO4", "space_group": "Pnma", "property": "the elastic constants, and the bulk, shear and Young's moduli", "method": {"name": "small strains, starting from the crystal as relaxed in revPBE", "program": "our DFT code", "run_in": "revPBE", "as_run": ["Our DFT code strained the relaxed crystal, in revPBE."], "in_general": "The cell is strained slightly along each independent direction, its atoms are relaxed, and the elastic constants are read from the stresses, in the ground state's own method and magnetic order. The moduli are Hill's means for a dense polycrystal at 0 K. They say how a perfect crystal gives at first, and nothing of when it yields or breaks. Our DFT code, VASP or ABINIT gives the forces and stresses, and our own scripts fit the constants to them. Outside our DFT code they also relax the atoms, and they correct VASP's stress for its cutoff."}, "notes": ["Our DFT code strained the relaxed crystal, in revPBE."], "caution": "Some of these results are doubtful; see the notes after them.", "structure": {"cell": {"a": 9.207, "b": 5.843, "c": 7.527}, "sites": [["Ba", "4c", 0.1824, 0.25, 0.1556], ["Cr", "4c", 0.0566, 0.25, 0.6878], ["O", "4c", 0.1808, 0.25, 0.5297], ["O", "4c", 0.3914, 0.25, 0.8951], ["O", "8d", 0.0781, 0.0172, 0.8141]], "relaxed_in": "revPBE", "starting_structure": "a calculated one from the Materials Project"}, "values": {"bulk_modulus_in_GPa": null, "shear_modulus_in_GPa": null, "Young's_modulus_in_GPa": null}, "notes_on_the_results": {"notes": ["Stiffness: a strain of about 1% moves atoms by up to 0.32 Å, too far for the stresses to be taken as linear in it, so there are no reliable elastic constants. The crystal is very soft along that motion, or unstable. Atoms of the site Ba move furthest, one of them roughly along [021], under the strain ε₃ = +1%, ε₆ = −1.5% (x along a and y in the plane of a and b).", "A linear fit to the stresses all the same gives, in GPa, C₁₁ = 64.4, C₁₂ = 27.9, C₁₃ = 27.0, C₂₂ = 46.2, C₂₃ = 12.8, C₃₃ = 7.9, C₄₄ = 8.3, C₅₅ = 20.0, C₆₆ = 8.1 (atoms relaxed under strains of about 1%, x along a and y in the plane of a and b). By those the crystal would be mechanically unstable. These numbers may be far off, and don't count as results."]}, "run_times": {"this_calculation": ["Our DFT code, revPBE relaxation in a fixed cell for the elastic constants, 6 runs (24 atoms, 54 k-points): from 23 s (7 steps) to 66 s (22 steps) on 16 vCPUs (AMD EPYC), summing to 4.2 min."]}}